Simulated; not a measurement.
{"formula": "Cd(NH2)I", "space_group": "Pmma", "property": "relaxed structure and formation energy", "method": {"name": "r²SCAN+rVV10", "program": "dft", "known_error": "On layered crystals in our tests, it missed measured formation enthalpies by 0.08 eV per atom and volumes by 1.9% on average. Its competing phases and elements may have used any of our builds. Put on one zero, their energies agreed within 0.13 meV per atom in nine of ten, but about one magnetic run in fifty ended in another state."}, "notes": ["A learned potential took the relaxation's first steps, and DFT finished it. No distortion of lower symmetry was looked for, except any that an order of spins or orbitals brings, so the crystal may be unstable against one.", "The values with spin–orbit coupling rest on a further run, with no atom moved. All the others leave it out.", "The hull is built from a list of measured and predicted phases of these elements, in the same method. Most of those were relaxed by a learned potential and then loosely by DFT, which in a few left the potential's cell as it was.", "The formation energy leaves out zero-point energy, which matters with so much hydrogen, and in our tests those of compounds rich in N–H bonds lay 0.06 to 0.19 eV per atom below their measured enthalpies.", "The formation energy is relative to hcp Cd, N₂ molecules, H₂ molecules and solid I₂.", "Our list of phases has no other structure of this formula, so none was compared.", "The gap in r²SCAN+rVV10 is typically 20 to 30% too narrow, by our tests."], "values": {"formation_energy_eV_per_atom": -0.451, "energy_above_hull_meV_per_atom": 11, "cohesive_energy_eV_per_atom": 2.9, "band_gap_eV": 2.75, "gap_is_direct": false, "least_direct_gap_eV": 2.93, "density_g_per_cm3": 4.6, "volume_Å3_per_atom": 18.43, "magnetic_order": "none", "formation_energy_with_spin_orbit_eV_per_atom": -0.445, "band_gap_with_spin_orbit_eV": 2.67, "least_direct_gap_with_spin_orbit_eV": 2.8, "dimensions_of_bonding": 2, "is_polar": false, "nearest_neighbours_Å": {"N–H": 1.02, "Cd–N": 2.14, "H–I": 2.92}, "neighbours": {"Cd": "2 N at 2.14 Å (180° apart) and 4 I at 3.23 Å [CdN₂I₄ octahedron, angles 83 to 97°]", "N": "2 H at 1.02 Å (105° apart) and 2 Cd at 2.14 Å (Cd–N–Cd 106°)", "H": "1 N at 1.02 Å, facing 1 I at 2.92 Å (N–H···I 157°)", "I": "2 H at 2.92 Å (bonded to other atoms) and 4 Cd at 3.23 Å"}, "shortest_distances_of_other_pairs_Å": {"Cd–Cd": 3.41}, "lowest_mixture_of_other_formulas": [{"formula": "Cd(NH3)2I2", "space_group": "C2/m", "share_of_atoms": 0.733, "formation_energy_eV_per_atom": -0.53, "structure_is_by_analogy": true}, {"formula": "CdI2", "space_group": "P6_3mc", "share_of_atoms": 0.1, "formation_energy_eV_per_atom": -0.71, "structure_is_from": "the Materials Project"}, {"formula": "Cd", "share_of_atoms": 0.1}, {"formula": "N2", "space_group": "P4_2/mnm", "share_of_atoms": 0.067, "formation_energy_eV_per_atom": -0.047, "structure_is_from": "the Materials Project"}], "energy_above_that_mixture_meV_per_atom": 11}, "structure": {"cell": {"a": 6.828, "b": 4.448, "c": 6.067}, "sites": [["Cd", "2a", 0, 0, 0], ["N", "2e", 0.25, 0, 0.2134], ["H", "4k", 0.25, 0.1815, 0.316], ["I", "2f", 0.25, 0.5, 0.7367]], "relaxed_in": "r²SCAN+rVV10", "before_relaxation": {"source": "a calculated one, made by putting other elements into a structure from the Materials Project or the Crystallography Open Database and relaxing it with the learned potential PET-OMat", "space_group": "Pmma", "cell": {"a": 6.947, "b": 4.585, "c": 6.201}, "sites": [["Cd", "2a", 0, 0, 0], ["N", "2e", 0.25, 0, 0.2106], ["H", "4k", 0.25, 0.1777, 0.3113], ["I", "2f", 0.25, 0.5, 0.742]]}}, "notes_on_the_results": {"notes": ["Through its 2 N and 4 I, Cd shares faces with 2 Cd, edges with 2 Cd, and corners with 4 Cd (Cd–I–Cd 121°).", "The strongest bonds, judged by their lengths, form layers, and the shortest contact between those is H–I at 2.92 Å. Between atoms other than H it is N–I at 3.88 Å.", "No moments survive from a start with parallel spins.", "The band gap is indirect, from the zone-boundary point k = (0, 0, 0.5) to Γ. The least direct gap lies at Γ. Here k is in the reciprocal axes of the conventional cell."]}, "run_times": {"relaxation_and_ground_state": ["r²SCAN+rVV10 single point, 2 runs (10 atoms): 5 s (36 k-points) and 7 s (48 k-points, spin-polarised) on 4 vCPUs (AMD EPYC).", "r²SCAN+rVV10 relaxation (10 atoms, 48 k-points, 8 steps): 14 s on 4 vCPUs (AMD EPYC).", "r²SCAN+rVV10 relaxation (10 atoms, 192 k-points, 2 steps): 8 s on 16 vCPUs (AMD EPYC).", "r²SCAN+rVV10 single point with band energies (10 atoms, 48 k-points, bands at 87 k-points): 8 s on 16 vCPUs (AMD EPYC).", "r²SCAN+rVV10 single point with band energies (10 atoms, 48 k-points, bands at 15 k-points): 7 s on 4 vCPUs (AMD EPYC).", "r²SCAN+rVV10+SOC single point with band energies (10 atoms, 36 k-points, bands at 14 k-points): 10 s on 16 vCPUs (AMD EPYC).", "Together these used 9.1 vCPU-minutes."]}}